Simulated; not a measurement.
{"stack_from_the_bottom_up": "Cu(111) | AlNi-terminated Ni5Al3(001)", "subject": "The electrical resistance and the adhesion of a clean, sharp join of two conductors, as at the floor of a via in a chip's wiring.", "series": ["Sharp joins with Cu(111) (what changes is the other conductor, and with it the match of the lattices)", "Sharp joins with AlNi-terminated Ni5Al3(001) (what changes is the other conductor, and with it the match of the lattices)"], "method": {"structure": "Plane-wave PAW r²SCAN in our DFT code, at 0 K, with a smooth cutoff centred on 480 eV and no spin–orbit coupling. The slab has 140 atoms and 75 Å², with vacuum beyond it and a dipole correction. Its crystals share one plane lattice, at which each bulk was relaxed along the normal. Each lead's outer planes keep that bulk's spacing, and the upper ones move as one block. The rest was relaxed with 12 k-points in the plane and 0.2 eV of Gaussian smearing, without spin.", "search": "The learned potentials PET-MAD-XS and PET-MAD proposed forms, in 360 relaxations and short anneals. Those varied each crystal's translation and twin, and the number of each lead's atoms at its face (by whole formula units), which come from or go to its bulk. 2 of 2 independent searches ended within 0.01 J/m² of PET-MAD's lowest. r²SCAN relaxed 6 forms, and the lowest that kept both leads' crystals whole is given. The faces, their terminations and orientation, and the repeat were chosen, and not searched. The interfaces were kept sharp, so mixing and reaction weren't tried.", "resistance": "Landauer transmission at zero bias between two semi-infinite perfect crystals, from plane-wave PAW DFT in our DFT code, in r²SCAN, PBEsol and LAK (the meta-GGA of Lebeda, Aschebrock and Kümmel), all on one structure. The junction's potential comes from a slab of 282 atoms, with about 15 Å or more of each crystal, k-points that span 38 Å or more, a Gaussian smearing of 0.1 eV and no search for lower electronic states. Each crystal's potential comes from a bulk run of its own. The plane waves fade out smoothly around 480 eV in r²SCAN, 360 eV in PBEsol and 570 eV in LAK. The conductance per area, G, is averaged over the electrons' energies at 300 K, with the atoms at rest, and is summed over 62 inequivalent k-points in r²SCAN, on a fixed mesh of 20×6. With G₁ and G₂ the perfect crystals' ballistic conductances, the specific resistance is 1/G − (1/G₁ + 1/G₂)/2, a formula that takes the arriving electrons' directions to be randomised. 1 fΩ m² is 10⁻¹⁵ Ω m².", "adhesion": "The work of adhesion parts two materials. A bare lead is left with a perfect, pure face, for which any atoms come from or go to its bulk. Each half keeps the stack's plane lattice, and was shaken and relaxed by r²SCAN, with no search for reconstructions. The energies are single points with 24 k-points and 0.15 eV of smearing, extrapolated to none, each with a search for lower electronic states, which tries other magnetic orders in r²SCAN only. PBEsol and RPBE use r²SCAN's structures, scaled evenly to their own mean volume of the two leads."}, "checks_and_errors": {"resistance": "This method missed its lab check. On sharp joins of 27 pairs of elemental metals, the main method differed from the resistances measured in cold, mostly sputtered multilayers by a factor of 1.8 on average, with 16 too high, and several off by over threefold. A magnet counted by a quarter of the sum of its two spins' resistances. Without the 4 pairs that mix most in those samples the mean factor was 1.6. Where two pairs' measurements differ by over 75%, it ordered them rightly 83% of the time. Through a layer of h-BN it was many orders of magnitude under the one measurement, whose transferred sheet may not have been in clean contact. We found no usable measurement for a conducting liner, a residue or a compound's join. As a second code, SIESTA with TBtrans repeated 88 of our smaller junctions in PBEsol, on the same structures and by the same formula. Of those, 53 had a liner or residue, and 81 were drawn at random. It gave no result on 2 more. It hadn't finished 2 more. Our DFT code's whole resistance differed from SIESTA's by a median 1.9%, and by at most 17%.", "adhesion": "Works of adhesion missed our lab check, on 12 similar pairs, nearly all with Cu. Clean cells at 0 K differed from the measurements, most of which were made hot, by 99% of their size on average (10 too high).", "our_tests_of_these_stacks": "In 12 stacks, longer leads with refined k-points moved the resistance by under 4%, but by 9% through graphene. In eight, denser k-points moved the work by under 1%. Relaxing 4 Å more of each lead moved the work by up to 3%, and the resistance by up to 4% in six joins and by 5, 9 and 21% through three crystalline films. In 12 joins drawn at random, a search of twice the effort from another seed found a form over 0.01 J/m² lower once, by 0.02 J/m². Another orientation can change both values far more. ", "limits": "A real join is often rough, mixed or contaminated. A small repeat has no widely spaced misfit dislocations, and fixes the crystals' orientation and strain."}, "layers_in_r²SCAN": {"lower Cu": {"crystal": "fcc", "surface_cells": 14, "principal_strains_in_the_plane_percent": [-0.5, -2.4], "strain_along_the_normal_percent": 1.0}, "upper Ni5Al3": {"crystal": "space group Cmmm", "axes_of_its_indices_A": [6.6, 7.4, 3.7], "surface_cells": 3, "principal_strains_in_the_plane_percent": [2.5, 0.5], "strain_along_the_normal_percent": -1.6, "least_angle_between_its_closest_rows_and_those_of_the_crystal_below_deg": 0}, "atoms_added_to_the_lower_and_the_upper_lead's_perfect_face": [-2, 0]}, "resistance": {"by_method": {"r²SCAN": {"specific_resistance_fOhm_m2": 1.48, "conductance_per_fOhm_m2": 0.3655, "perfect_crystal's_ballistic_conductance_per_fOhm_m2": {"lower Cu": 1.12, "upper Ni5Al3": 0.618}, "percent_of_channels_reflected": {"lower Cu": 67.4, "upper Ni5Al3": 40.9}, "percent_that_must_reflect_for_want_of_a_channel_at_the_same_wavevector_of_this_cell": {"lower Cu": 45.0, "upper Ni5Al3": 0.0}, "change_in_the_resistance_on_every_other_k_point_percent": 0.9}, "PBEsol": {"specific_resistance_fOhm_m2": 1.47, "conductance_per_fOhm_m2": 0.3686, "perfect_crystal's_ballistic_conductance_per_fOhm_m2": {"lower Cu": 1.12, "upper Ni5Al3": 0.624}, "percent_of_channels_reflected": {"lower Cu": 67.1, "upper Ni5Al3": 41.0}, "percent_that_must_reflect_for_want_of_a_channel_at_the_same_wavevector_of_this_cell": {"lower Cu": 44.0, "upper Ni5Al3": 0.0}, "change_in_the_resistance_on_every_other_k_point_percent": 1.3}, "LAK": {"specific_resistance_fOhm_m2": 1.54, "conductance_per_fOhm_m2": 0.3549, "perfect_crystal's_ballistic_conductance_per_fOhm_m2": {"lower Cu": 1.12, "upper Ni5Al3": 0.603}, "percent_of_channels_reflected": {"lower Cu": 68.3, "upper Ni5Al3": 41.1}, "percent_that_must_reflect_for_want_of_a_channel_at_the_same_wavevector_of_this_cell": {"lower Cu": 46.0, "upper Ni5Al3": 0.0}, "change_in_the_resistance_on_every_other_k_point_percent": 1.3}}, "range_across_methods_as_percent_of_their_mean": 5.0, "what_it_adds_to_a_via_of_10_by_10_nm_in_r²SCAN_ohm": 14.8, "specific_resistance_if_the_join_scattered_every_electron_at_random_from_r²SCAN's_leads_fOhm_m2": 1.26}, "adhesion": {"lower Cu | upper Ni5Al3": {"work_of_adhesion_J_m2": {"r²SCAN": 3.0, "PBEsol": 3.11, "RPBE": 2.31}, "work_functions_of_the_parted_faces_in_r²SCAN_eV": {"lower half": 4.92, "upper half": 4.7}}}, "other_low_forms": [{"r²SCAN_energy_over_the_given_form_J_m2": 0.018, "atoms_added_to_the_lower_and_the_upper_lead's_perfect_face": [0, 0], "r²SCAN_specific_resistance_fOhm_m2": 1.14}], "bonds_and_charges_in_r²SCAN": {"lower Cu | upper Ni5Al3": {"spacing_of_the_two_first_layers_A": 1.92, "their_ranges_of_heights_A": [0.15, 0.1], "pairs_of_the_two_materials": {"Cu-Al": {"shortest_A": 2.45, "within_3.04_A": {"per_nm2": 30.6, "mean_A": 2.59}}, "Cu-Ni": {"shortest_A": 2.39, "within_3.14_A": {"per_nm2": 30.6, "mean_A": 2.62}}}, "atoms_at_the_interface": {"lower Cu": {"Cu": {"atoms": 12, "mean_hirshfeld_moment_muB": 0.0}}, "upper Ni5Al3": {"Al": {"atoms": 6, "mean_hirshfeld_moment_muB": 0.0}, "Ni": {"atoms": 6, "mean_hirshfeld_moment_muB": 0.0}}}}, "the leads' deeper relaxed planes": {"lower Cu": {"Cu": {"atoms": 28, "mean_hirshfeld_moment_muB": 0.0}}, "upper Ni5Al3": {"Al": {"atoms": 12, "mean_hirshfeld_moment_muB": 0.0}, "Ni": {"atoms": 24, "mean_hirshfeld_moment_muB": 0.0}}}}, "notes": ["r²SCAN found moments of up to 0.4 μB in the stack and 0.5 μB in the upper half, counting the slab's far faces. The other methods' single points lost them, so those moments may be an artefact of r²SCAN."], "structure": {"about": "The relaxed slab. Its first 28 atoms and its next 24 are perfect crystal, which the lower and the upper lead continue.", "cell_A": [[5.0038, 0.0, 0.0], [1.5049, 15.0385, 0.0], [0.0, 0.0, 33.0]], "atoms_A": [["Cu", 4.972, 2.826, 8.586], ["Cu", 3.757, 4.974, 8.586], ["Cu", 2.543, 7.122, 8.586], ["Cu", 1.328, 9.271, 8.586], ["Cu", 5.117, 11.419, 8.586], ["Cu", 3.902, 13.567, 8.586], ["Cu", 1.183, 0.677, 8.586], ["Cu", 2.47, 2.826, 8.586], ["Cu", 1.255, 4.974, 8.586], ["Cu", 5.044, 7.122, 8.586], ["Cu", 3.83, 9.271, 8.586], ["Cu", 2.615, 11.419, 8.586], ["Cu", 1.4, 13.567, 8.586], ["Cu", 3.685, 0.677, 8.586], ["Cu", 3.713, 3.532, 6.5], ["Cu", 2.498, 5.68, 6.5], ["Cu", 1.284, 7.829, 6.5], ["Cu", 5.073, 9.977, 6.5], ["Cu", 3.858, 12.125, 6.5], ["Cu", 2.643, 14.274, 6.5], ["Cu", 4.928, 1.384, 6.5], ["Cu", 1.211, 3.532, 6.5], ["Cu", 5.0, 5.68, 6.5], ["Cu", 3.786, 7.829, 6.5], ["Cu", 2.571, 9.977, 6.5], ["Cu", 1.356, 12.125, 6.5], ["Cu", 5.145, 14.274, 6.5], ["Cu", 2.426, 1.384, 6.5], ["Al", 5.81, 10.813, 24.107], ["Al", 4.807, 0.787, 24.107], ["Al", 5.309, 5.8, 24.107], ["Al", 2.746, 8.018, 24.107], ["Al", 3.248, 13.031, 24.107], ["Al", 2.244, 3.005, 24.107], ["Ni", 5.298, 8.279, 24.107], ["Ni", 5.8, 13.292, 24.107], ["Ni", 4.796, 3.266, 24.107], ["Ni", 3.258, 10.552, 24.107], ["Ni", 2.255, 0.526, 24.107], ["Ni", 2.757, 5.539, 24.107], ["Al", 4.278, 9.415, 25.941], ["Al", 4.78, 14.428, 25.941], ["Al", 3.777, 4.403, 25.941], ["Ni", 1.526, 6.909, 25.941], ["Ni", 2.027, 11.922, 25.941], ["Ni", 1.024, 1.896, 25.941], ["Ni", 4.027, 6.909, 25.941], ["Ni", 4.529, 11.922, 25.941], ["Ni", 3.526, 1.896, 25.941], ["Ni", 1.776, 9.415, 25.941], ["Ni", 2.278, 14.428, 25.941], ["Ni", 1.275, 4.403, 25.941], ["Cu", 2.481, 1.368, 12.768], ["Cu", 1.27, 3.498, 12.73], ["Cu", 5.089, 5.697, 12.903], ["Cu", 3.839, 7.918, 12.736], ["Cu", 2.659, 10.081, 12.782], ["Cu", 1.367, 12.222, 12.714], ["Cu", 5.249, 14.311, 12.648], ["Cu", 4.974, 1.367, 12.744], ["Cu", 3.777, 3.496, 12.729], ["Cu", 2.59, 5.691, 12.959], ["Cu", 1.332, 7.918, 12.744], ["Cu", 5.167, 10.093, 12.764], ["Cu", 3.869, 12.21, 12.701], ["Cu", 2.751, 14.321, 12.651], ["Cu", 1.231, 2.125, 10.66], ["Cu", 5.022, 4.284, 10.681], ["Cu", 3.805, 6.413, 10.727], ["Cu", 2.59, 8.573, 10.663], ["Cu", 1.383, 10.715, 10.663], ["Cu", 5.154, 12.86, 10.623], ["Cu", 2.454, -0.013, 10.621], ["Cu", 3.733, 2.127, 10.651], ["Cu", 2.522, 4.292, 10.689], ["Cu", 1.309, 6.417, 10.731], ["Cu", 5.094, 8.572, 10.66], ["Cu", 3.878, 10.712, 10.663], ["Cu", 2.648, 12.859, 10.628], ["Cu", 6.461, 15.018, 10.616], ["Al", 5.83, 10.763, 16.786], ["Al", 4.776, 0.725, 16.772], ["Al", 5.257, 5.754, 16.785], ["Al", 2.744, 8.108, 16.751], ["Al", 3.222, 13.104, 16.722], ["Al", 2.352, 3.042, 16.745], ["Ni", 5.267, 8.264, 16.757], ["Ni", 5.732, 13.277, 16.781], ["Ni", 4.879, 3.212, 16.773], ["Ni", 3.298, 10.598, 16.824], ["Ni", 2.247, 0.571, 16.823], ["Ni", 2.728, 5.586, 16.812], ["Al", 4.298, 9.403, 18.611], ["Al", 4.764, 14.422, 18.61], ["Al", 3.802, 4.387, 18.594], ["Ni", 1.509, 6.923, 18.586], ["Ni", 2.02, 11.94, 18.586], ["Ni", 1.042, 1.901, 18.593], ["Ni", 4.007, 6.913, 18.61], ["Ni", 4.516, 11.93, 18.615], ["Ni", 3.545, 1.899, 18.62], ["Ni", 1.789, 9.42, 18.629], ["Ni", 2.264, 14.432, 18.618], ["Ni", 1.298, 4.399, 18.611], ["Al", 5.809, 10.824, 20.441], ["Al", 4.813, 0.792, 20.444], ["Al", 5.313, 5.803, 20.434], ["Al", 2.746, 8.013, 20.447], ["Al", 3.242, 13.031, 20.447], ["Al", 2.254, 3.005, 20.444], ["Ni", 5.299, 8.28, 20.447], ["Ni", 5.795, 13.299, 20.444], ["Ni", 4.807, 3.272, 20.444], ["Ni", 3.259, 10.552, 20.438], ["Ni", 2.258, 0.526, 20.444], ["Ni", 2.763, 5.534, 20.429], ["Al", 4.276, 9.419, 22.28], ["Al", 4.78, 14.43, 22.282], ["Al", 3.778, 4.407, 22.278], ["Ni", 1.528, 6.907, 22.271], ["Ni", 2.026, 11.923, 22.273], ["Ni", 1.027, 1.898, 22.273], ["Ni", 4.03, 6.909, 22.275], ["Ni", 4.528, 11.923, 22.277], ["Ni", 3.53, 1.898, 22.277], ["Ni", 1.774, 9.417, 22.275], ["Ni", 2.278, 14.43, 22.278], ["Ni", 1.277, 4.405, 22.275], ["Cu", 1.552, 9.361, 14.842], ["Cu", 4.198, 14.445, 14.779], ["Cu", 1.308, 4.409, 14.928], ["Cu", 4.007, 6.904, 14.921], ["Cu", 4.859, 11.931, 14.858], ["Cu", 3.638, 1.885, 14.867], ["Cu", 1.511, 6.866, 14.905], ["Cu", 2.361, 11.746, 14.818], ["Cu", 1.134, 1.809, 14.861], ["Cu", 4.06, 9.43, 14.837], ["Cu", 1.687, 14.287, 14.774], ["Cu", 3.811, 4.446, 14.913]]}, "run_times": ["r²SCAN relaxation of a bulk crystal, in our DFT code (1 atoms): 4 s on 8 vCPUs (AMD EPYC).", "r²SCAN relaxation of a bulk crystal, in our DFT code (8 atoms): 45 s on 16 vCPUs (Intel Xeon).", "r²SCAN relaxation of the bulk crystals on their common plane lattice, in our DFT code (1 atoms): 73 s on 16 vCPUs (AMD EPYC).", "search for the stack's forms with the learned potentials PET-MAD-XS and PET-MAD, 2 runs (142 atoms): 523 to 533 s each on 16 vCPUs (AMD EPYC).", "r²SCAN relaxation of the stack, in our DFT code, 5 runs (140 to 142 atoms): 117 to 383 s each on 32 vCPUs (AMD EPYC, Intel Xeon).", "r²SCAN single point of a strained bulk crystal, in our DFT code (1 atoms): 64 s on 16 vCPUs (AMD EPYC).", "r²SCAN relaxation of the stack, in our DFT code (139 atoms): 212 s on 16 vCPUs (AMD EPYC).", "r²SCAN single point, in our DFT code, 2 runs (140 to 142 atoms): 176 to 273 s each on one H100.", "r²SCAN relaxation of one of the parted halves, in our DFT code, 2 runs (70 to 72 atoms): 81 to 103 s each on 16 vCPUs (AMD EPYC).", "r²SCAN single point, in our DFT code, 2 runs (70 to 72 atoms): 724 to 3,181 s each on 16 vCPUs (AMD EPYC).", "PBEsol relaxation of a bulk crystal, in our DFT code (1 atoms): 4 s on 8 vCPUs (AMD EPYC).", "PBEsol relaxation of a bulk crystal, in our DFT code (8 atoms): 44 s on 16 vCPUs (Intel Xeon).", "PBEsol single point, in our DFT code, 2 runs (70 to 72 atoms): 164 to 337 s each on 16 vCPUs (AMD EPYC).", "RPBE relaxation of a bulk crystal, in our DFT code (1 atoms): 7 s on 8 vCPUs (AMD EPYC).", "RPBE relaxation of a bulk crystal, in our DFT code (8 atoms): 28 s on 16 vCPUs (Intel Xeon).", "RPBE single point, in our DFT code, 2 runs (70 to 72 atoms): 186 to 379 s each on 16 vCPUs (AMD EPYC, Intel Xeon).", "PBEsol single point, in our DFT code (140 atoms): 27 s on one H100.", "RPBE single point, in our DFT code (140 atoms): 27 s on one H100.", "PBEsol single point of a strained bulk crystal, in our DFT code (1 atoms): 36 s on 16 vCPUs (AMD EPYC).", "RPBE single point of a strained bulk crystal, in our DFT code (1 atoms): 34 s on 16 vCPUs (AMD EPYC).", "r²SCAN transmission in our DFT code, 2 runs (282 to 284 atoms): 147 to 150 s each on one H100.", "PBEsol transmission in our DFT code (282 atoms): 126 s on one H100.", "LAK transmission in our DFT code (282 atoms): 224 s on one H100."]}